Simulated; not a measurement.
{"what": "Modifying a surface, as before an etch: added HCl, on a rearranged form of amorphous InGaZnO₄ with OH", "coverage": "6 HCl molecules in the cell, which is 5.2 per nm²", "series": "The coverage changes, through 1, 2, 4, 6 and 8 in the cell.", "method": "Plane-wave PAW DFT in our DFT code, with a smooth cutoff centred on 570 eV, a Γ-centred 2×2 mesh, a dipole correction, and Gaussian smearing of 0.02 eV, extrapolated to zero. Slabs and gases were relaxed in r²SCAN+rVV10. RPBE, rev-vdW-DF2 and HSE06 are single points on the r²SCAN+rVV10 structures and lattice, and of those only rev-vdW-DF2 has dispersion. The cell keeps the untreated lattice, so a modified layer can be strained. Energies have no zero-point, thermal or spin–orbit terms, and none is a barrier. Each slab's energy had a search for lower electronic states, spin-polarised ones included (a lighter one in HSE06). Each gas is the lowest of a few shapes, in each functional's own lowest spin, which needn't be the measured ground state.", "starting_surface": "Ga₁₂In₁₂Zn₁₂H₁₄O₅₅, over 116.4 Å². The slab was cut from a glass that the learned potential PET-MAD-S 1.6 quenched from the melt, and that r²SCAN+rVV10 relaxed to zero stress. Its lower part is held, and carries three split water molecules. That potential placed the water, and annealed the slab, and r²SCAN+rVV10 then chose among several forms. This is one patch of 1.2 nm² of one glass, whose sites differ from each other and from other patches'. All that, and any count in its name, describes the surface as it was first made. A further search with nothing added, on learned potentials and then in DFT, found a rearranged form, which is the start here. Its energy against the first, in eV a cell, is -0.44 in r²SCAN+rVV10, -0.20 in RPBE and -0.43 in rev-vdW-DF2. Back bonds broken: 3 Ga–O, 2 In–O and 1 Zn–O. New ones: 2 In–O, 1 Ga–O and 1 Zn–O. A real surface needn't have this form.", "search": "Basin hopping with short anneals, on the learned potentials PET-MAD-XS and PET-MAD-S (1.6), which have no spin, tried 8,486 structures, with the added atoms on the surface, in its bonds and beneath it. From the lowest, 200 more were tried on another learned potential. The lowest from a search that began on the surface as it was first made was a start and a candidate too. The lowest structures at a neighbouring coverage (after a further search) and with other added elements were also tried here, first on a learned potential. The structure shown was missed by this coverage's own search, and found by a further search from a neighbouring coverage's lowest. The surface's own atoms could move, but none was added or lost. A structure didn't count if a molecule had come off (but for a hydride that hydrogen bonds hold), if two like added atoms had bonded, if one lay among the held atoms, or if it stood over 6 Å above the starting top. DFT calculated 25 of them and relaxed 20, with PET-MAD-S choosing the optimiser's steps. The lowest in this cell needn't be the real surface's form, nor one that it can reach.", "known_errors": "This surface's values haven't been checked against measurements. On elemental metals, r²SCAN+rVV10 overbound 14 measured adatoms by a mean 12% of their bonds (0.41 eV), and RPBE erred by 5%. Against nine measured enthalpies of reactions among main-group gases, the bare electronic energies were off by a mean 2% (0.16 eV) in r²SCAN+rVV10, 8% in RPBE, 5% in rev-vdW-DF2 and 2% in HSE06. Against four of tungsten's fluorides, which also lack spin–orbit coupling, r²SCAN+rVV10 overbound by a mean 7% (0.9 eV). Removal energies haven't been checked against measurements, and aren't etch rates. They can jump by several eV between coverages, with how well the hole heals. Of about 1,600 whose remaining atoms another calculation also reached, a fifth were over 10% lower with the rest in its lowest known form. RPBE's removal energies can be far below the others'. In one test each on Si, TiN and HfO₂, relaxing the slabs in RPBE at its own volume raised them by 1, 5 and 19% (up to 0.65 eV), which closed under a fifth of that difference. A second search, twice as hard and from another seed, ended over 0.05 eV a cell above or below the first in 3 of 78 plain overlayers, and in 33 of 76 rebuilt layers. Those 33 differed by a median 3% of the mean reaction energy (0.04 eV), and four by over 10%. On the same structures and one k-point, VASP differed from our DFT code by a mean 0.7% in both 173 reaction energies (0.01 eV) and 100 removal energies (0.03 eV). Lower structures can still have been missed. A rebuilt layer's shift of levels depends on the structure that its search ended in, which all the methods share. In 76 such layers a second search moved it by a mean 22% (0.24 eV) in r²SCAN+rVV10, and by up to 2 eV, with a change of sign. It moved 78 plain overlayers' shifts by a mean 4%, and seven of those by 0.05 to 0.5 eV.", "lowest_structure_in_r²SCAN+rVV10": "Back bonds broken in the cell: 9 (1 of them to the starting surface's bridging OH, NHₓ or F). Added atoms that lie beneath a neighbour, other than H on N, O or a halogen: 1. Atoms other than H, N, O, S and halogens that lie over 1.2 Å from the starting places that they best match: 2 Zn (up to 6.1 Å; 2 lifted by over 1.5 Å, and at most 2.9). Still whole: 0 of the 6 HCl. New bonds among the surface's own atoms: 1 Ga–O and 2 Zn–O. New bonds to the starting surface's terminal groups aren't counted, though those can take part. Formed, and still on the surface: 1 H₂O (1 bonded to an atom of the surface).", "reaction_energies_eV (negative is downhill)": [{"reaction": "HCl(g) → HCl(surface, split or whole)", "mean_from_the_starting_surface": {"r²SCAN+rVV10": -1.59, "RPBE": -0.95, "rev-vdW-DF2": -1.42, "HSE06": -1.34}, "methods_on_its_sign": "they agree", "mean_from_4_to_6_in_the_cell": {"r²SCAN+rVV10": -1.36, "RPBE": -1.01, "rev-vdW-DF2": -1.26, "HSE06": -1.27}}], "taking_off_an_atom": {"about": "The energy to take one atom of the surface into the gas, alone or with ligands from within 5 Å. PET-MAD-S ranked up to 12 unlike atoms that have enough within that reach, mostly with only their own and the nearest others, and DFT relaxed what the easiest of those left behind. That had no further search, so each value is an upper bound on its reaction's energy in this cell. A lone atom was taken from a modified site. Bonds and moves are net changes, since a like atom can drop into the hole. Only these products were tried.", "from_this_surface": [{"leaves_as": "GaCl₃(g)", "its_unpaired_electrons_in_r²SCAN+rVV10": 0, "energy_eV": {"r²SCAN+rVV10": 4.64, "RPBE": 2.05, "rev-vdW-DF2": 3.87, "HSE06": 3.5}, "methods_on_the_sign": "they agree", "bonds_cut": {"Ga–O": 3, "Zn–Cl": 2}, "net_bonds_gained_by_the_rest": {"Zn–O": 2}, "its_ligands": "It had 1 of its 3 ligands, and took 2 from other atoms.", "atoms_tried": 2, "largest_move_of_the_rest_Å": 3.08}, {"leaves_as": "ZnCl₂(g)", "its_unpaired_electrons_in_r²SCAN+rVV10": 0, "energy_eV": {"r²SCAN+rVV10": 2.89, "RPBE": 1.12, "rev-vdW-DF2": 2.33, "HSE06": 2.07}, "methods_on_the_sign": "they agree", "bonds_cut": {"Zn–O": 3, "Zn–Cl": 1}, "net_bonds_gained_by_the_rest": {"Zn–O": 2, "Ga–O": 1, "In–O": -1, "Zn–Cl": -1}, "its_ligands": "It had 1 of its 2 ligands, and took 1 from other atoms.", "atoms_tried": 3, "largest_move_of_the_rest_Å": 2.64}, {"leaves_as": "H₂O(g)", "its_unpaired_electrons_in_r²SCAN+rVV10": 0, "energy_eV": {"r²SCAN+rVV10": 0.98, "RPBE": 0.42, "rev-vdW-DF2": 0.8, "HSE06": 0.76}, "methods_on_the_sign": "they agree", "bonds_cut": {"Zn–O": 1}, "net_bonds_gained_by_the_rest": {"Zn–O": 1}, "its_ligands": "It had 2 of its 2 ligands already.", "atoms_tried": 11, "largest_move_of_the_rest_Å": 0.74}]}, "the_modified_layer": {"about": "All in r²SCAN+rVV10, as means over each group. For the surface's own atoms, two numbers are the values before and after the modification. Bonds are judged by distance. A back bond joins two of the starting surface's atoms, other than H and terminal groups, and counts as broken once it's 25% longer or another atom has gone into it. ICOHP (more negative for a stronger covalent bond, and not a bond energy) and the bond order ICOBI come from our DFT code's own, still provisional projection, and compare only between bonds of the same elements. Bader's charges are left out where their basins are in doubt. Löwdin's depend on the projection, and show only trends.", "added_atoms": [{"atoms": "2 Cl, bonded to 1 Zn", "height_over_those_Å": 1.29, "Bader_charge_e": -0.66, "Löwdin_charge_e": -0.56, "Cl–Zn": {"length_Å": 2.194, "ICOHP_eV": -2.36, "ICOBI": 0.35}}, {"atoms": "2 Cl, bonded to 1 Ga", "height_over_those_Å": 1.8, "Bader_charge_e": -0.62, "Löwdin_charge_e": -0.28, "Cl–Ga": {"length_Å": 2.165, "ICOHP_eV": -6.96, "ICOBI": 0.86}}, {"atoms": "1 Cl, bonded to 1 Zn, with at least one of those over 0.6 Å above it", "height_over_those_Å": -1.51, "Bader_charge_e": -0.68, "Löwdin_charge_e": -0.53, "Cl–Zn": {"length_Å": 2.232, "ICOHP_eV": -2.08, "ICOBI": 0.3}}, {"atoms": "1 Cl, bonded to 1 In and 1 Zn", "height_over_those_Å": 1.65, "Bader_charge_e": -0.64, "Löwdin_charge_e": -0.45, "Cl–In": {"length_Å": 2.575, "ICOHP_eV": -3.81, "ICOBI": 0.5}, "Cl–Zn": {"length_Å": 2.368, "ICOHP_eV": -1.29, "ICOBI": 0.2}}, {"atoms": "6 H, bonded to 1 O", "height_over_those_Å": 0.45, "Bader_charge_e": 0.62, "Löwdin_charge_e": 0.39, "H–O": {"length_Å": 0.988, "range_Å": [0.96, 1.03], "ICOHP_eV": -8.96, "ICOBI": 0.72}}], "lowest_and_highest_added_atom_over_the_starting_top_Å": [-4.93, 1.07], "mean_distance_to_the_nearest_like_added_atom_Å": {"H": 3.5, "Cl": 3.65}, "the_surface's_atoms": [{"atoms": "2 Ga, bonded to 1 Cl of the added atoms", "rise_Å": 0.1, "Bader_charge_e": [1.92, 1.9], "change_of_Löwdin_charge_e": -0.11, "back_bonds_an_atom": {"before": 3.5, "kept": 3.0, "broken": 0.5}, "kept_back_bonds": {"to": "O", "length_Å": [1.843, 1.859], "ICOHP_eV": [-6.37, -5.71], "ICOBI": [0.684, 0.602]}}, {"atoms": "1 In, bonded to 1 Cl of the added atoms", "rise_Å": 0.44, "Bader_charge_e": [1.98, 1.94], "change_of_Löwdin_charge_e": -0.12, "back_bonds_an_atom": {"before": 6.0, "kept": 5.0, "broken": 1.0}, "kept_back_bonds": {"to": "O", "length_Å": [2.182, 2.188], "ICOHP_eV": [-3.54, -3.49], "ICOBI": [0.421, 0.413]}}, {"atoms": "5 O, bonded to 1 H of the added atoms", "rise_Å": -0.17, "Bader_charge_e": [-1.3, -1.28], "change_of_Löwdin_charge_e": 0.19, "back_bonds_an_atom": {"before": 3.2, "kept": 2.2, "broken": 1.0}, "kept_back_bonds": {"to": "Ga, In, Zn", "length_Å": [1.917, 1.98], "ICOHP_eV": [-4.92, -3.99], "ICOBI": [0.529, 0.421]}}, {"atoms": "1 lifted O, bonded to 1 H of the added atoms", "rise_Å": 2.07, "Bader_charge_e": [-1.24, -1.21], "change_of_Löwdin_charge_e": 0.04}, {"atoms": "1 Zn, bonded to 1 Cl of the added atoms", "rise_Å": 0.19, "Bader_charge_e": [1.34, 1.29], "change_of_Löwdin_charge_e": -0.03, "back_bonds_an_atom": {"before": 4.0, "kept": 3.0, "broken": 1.0}, "kept_back_bonds": {"to": "O", "length_Å": [1.989, 1.982], "ICOHP_eV": [-1.66, -1.63], "ICOBI": [0.21, 0.203]}}, {"atoms": "1 lifted Zn, bonded to 1 Cl of the added atoms", "rise_Å": 2.86, "Bader_charge_e": [1.34, 1.32], "change_of_Löwdin_charge_e": -0.03, "back_bonds_an_atom": {"before": 4.0, "kept": 1.0, "broken": 3.0, "new": {"O": 1.0}}, "kept_back_bonds": {"to": "O", "length_Å": [1.937, 1.896], "ICOHP_eV": [-2.15, -2.37], "ICOBI": [0.275, 0.288]}}, {"atoms": "1 lifted Zn, bonded to 2 Cl of the added atoms", "rise_Å": 1.63, "Bader_charge_e": [1.33, 1.25], "change_of_Löwdin_charge_e": -0.07, "back_bonds_an_atom": {"before": 4.0, "kept": 1.0, "broken": 3.0, "new": {"O": 1.0}}, "kept_back_bonds": {"to": "O", "length_Å": [1.952, 2.009], "ICOHP_eV": [-2.14, -1.69], "ICOBI": [0.265, 0.215]}}], "broken_back_bonds_in_the_cell": 9}, "levels_eV": {"about": "The edges are the highest filled and lowest empty levels on the mesh, from the vacuum over the top face. The whole slab's are often states of its untreated back, so the upper half's take only levels with a third or more of their weight above about the starting slab's middle, and can jump by 1 eV or more as a level crosses that share. They are a thin slab's, which may be surface states, and aren't the bulk's ionisation energy or electron affinity.", "edges": {"r²SCAN+rVV10": {"before": {"whole_slab": [-6.23, -4.21], "upper_half": [-6.33, -4.21]}, "after": {"whole_slab": [-7.43, -5.26], "upper_half": [-7.5, -5.26]}}, "HSE06": {"before": {"whole_slab": [-6.98, -3.91], "upper_half": [-7.24, -3.91]}, "after": {"whole_slab": [-8.18, -4.98], "upper_half": [-8.18, -3.72]}}}, "rise_of_the_vacuum_level_over_the_held_atoms'_potential": {"r²SCAN+rVV10": 1.16, "RPBE": 1.16, "rev-vdW-DF2": 1.09, "HSE06": 1.18}}, "other_structures": {"others_that_r²SCAN+rVV10_relaxed_to_within_0.01_to_0.2_eV_a_cell": 3, "some_with_other_sites_or_bonds (which needn't be the next lowest)": [{"r²SCAN+rVV10_energy_above_this_one_eV_a_cell": 0.37, "added_atoms": "6 H bonded to 1 O; 2 Cl bonded to 1 Zn; 1 Cl bonded to 1 Ga; 1 Cl bonded to 1 Ga and 1 Zn; 1 Cl bonded to 1 In; 1 Cl bonded to 2 Zn. Broken bonds of the surface's own: 6. New ones: 2."}, {"r²SCAN+rVV10_energy_above_this_one_eV_a_cell": 0.42, "added_atoms": "6 H bonded to 1 O; 1 Cl bonded to 1 Ga; 1 Cl bonded to 1 Ga and 1 Zn, with at least one of those over 0.6 Å above it; 1 Cl bonded to 1 In; 1 Cl bonded to 1 Zn; 1 Cl bonded to 2 Zn; 1 Cl held by hydrogen bonds alone. Broken bonds of the surface's own: 8. New ones: 5."}]}, "structure": {"about": "Relaxed in r²SCAN+rVV10, in Cartesian Å, and without its 33 deepest atoms.", "cell": [[10.829, 0.0, 0.0], [0.318, 10.751, 0.0], [0.0, 0.0, 32.0]], "added": ["Cl 5.41 4.79 15.03", "H 4.89 7.05 14.89", "Cl 2.27 2.49 14.70", "Cl 7.65 7.66 14.49", "Cl 10.03 9.93 13.60", "H 10.52 7.06 13.38", "Cl 5.92 10.29 12.96", "Cl 4.68 6.81 11.52", "H 10.38 8.85 11.40", "H 3.78 1.11 10.83", "H 3.71 7.49 9.72", "H 6.19 9.81 9.03"], "others": ["H 2.24 6.09 14.90", "O 4.38 7.84 14.64", "H 5.05 8.49 14.38", "O 2.32 5.83 13.98", "Zn 3.60 4.28 13.91", "H 0.65 4.53 13.70", "H 6.72 5.06 13.42", "H 1.41 9.11 13.29", "Zn 3.13 7.36 13.04", "H 9.51 3.08 12.99", "O 0.24 4.06 12.96", "H 3.27 0.43 12.74", "O 7.33 5.20 12.66", "O 2.12 8.92 12.65", "O 10.08 6.65 12.63", "Ga 8.22 6.84 12.56", "O 8.79 2.63 12.51", "In 1.67 2.56 12.20", "Zn 9.30 0.76 12.13", "O 3.49 3.64 12.10", "O 2.82 0.75 11.95", "Ga 7.91 3.89 11.46", "Ga 10.85 5.22 11.45", "O 0.25 1.18 11.31", "Ga 7.08 9.57 11.29", "Zn 1.79 10.19 11.17", "O 7.84 7.89 11.11", "O 6.42 2.99 10.88", "O 7.96 0.14 10.82", "O 1.33 6.39 10.81", "O 9.12 5.15 10.78", "Ga 4.61 3.34 10.73", "H 1.02 7.32 10.70", "O 10.98 8.94 10.64", "O 0.98 3.85 10.43", "O 4.13 1.61 10.01", "O 6.10 9.10 9.74", "In 10.68 2.13 9.50", "In 7.22 1.54 9.46", "O 8.79 3.04 9.36", "O 4.17 4.40 9.33", "O 2.45 10.33 9.31", "In 2.27 5.25 9.27", "Ga 7.16 7.57 9.21", "O 7.10 5.72 9.16", "Ga 10.24 9.31 9.01", "O 3.21 7.31 8.89", "Ga 8.75 4.92 8.80", "Ga 2.83 1.15 8.71", "O 9.87 0.32 8.51", "O 8.78 8.28 8.37", "O 1.48 2.31 8.23", "Zn 5.75 4.61 8.22", "O 10.41 5.43 8.20", "O 6.58 0.11 8.04", "Zn 2.42 8.98 7.97", "O 6.47 2.80 7.96", "O 0.57 8.51 7.80", "O 6.29 7.77 7.38", "Zn 4.38 7.15 7.38", "O 2.18 5.18 7.18", "O 3.68 0.93 7.12", "In 0.57 3.85 6.89", "In 10.23 7.10 6.84", "In 7.68 9.35 6.78", "Zn 8.08 2.97 6.75", "O 9.91 2.41 6.73", "Ga 10.22 0.60 6.68", "O 8.09 4.94 6.62", "In 5.63 1.43 6.60", "O 4.99 5.46 6.58", "O 3.44 8.63 6.24"]}, "run_times": ["r²SCAN+rVV10 relaxation of the starting surface in our DFT code, with other functionals' single points, 2 runs (105 atoms): 732 to 1,729 s each on 16 vCPUs (AMD EPYC, Intel Xeon).", "r²SCAN+rVV10 relaxations of a gas in our DFT code, with other functionals' single points, 4 runs (2 to 4 atoms): 89 to 800 s each on 8 vCPUs (AMD EPYC).", "relaxations with the treatment undone, on the learned potential PET-MAD-S (1.6): 68 s on 16 vCPUs (Intel Xeon 6975P-C).", "HSE06 single points in our DFT code, from r²SCAN+rVV10's states (105 atoms): 1,409 s on 32 vCPUs (AMD EPYC 9755).", "basin hopping on the learned potentials PET-MAD-XS and PET-MAD-S (1.6), 3 runs (117 atoms): 2,761 to 3,474 s each on 16 vCPUs (AMD EPYC, Intel Xeon).", "random changes to structures, with no calculation: 8 s on 4 vCPUs (AMD EPYC).", "relaxations with a learned potential, and not DFT, 2 runs (117 atoms): 7 to 30 s each on one shared H100.", "r²SCAN+rVV10 relaxations of a coverage's candidates in our DFT code, with other functionals' single points, 2 runs (117 atoms): 1,400 to 6,175 s each on 16 vCPUs (AMD EPYC 9755, Intel Xeon 6975P-C).", "r²SCAN+rVV10 relaxations of the surfaces that products leave behind, in our DFT code, with other functionals' single points (113 atoms): 2,954 s on 16 vCPUs (Intel Xeon 6975P-C).", "HSE06 single points in our DFT code, from r²SCAN+rVV10's states (117 atoms): 120 s on one H100."]}